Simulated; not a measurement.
{"formula": "Ba4Ru3O10", "space_group": "I4/mmm", "property": "Mössbauer parameters", "of": {"nucleus": "99Ru"}, "method": {"name": "r²SCAN", "program": "dft", "known_error": "In our tests its isomer shifts missed 11 measured ones by 0.06 mm/s on average, of a range of 1.9."}, "notes": ["The parameters are for atoms at rest. Velocities are for the γ ray of 89.4 keV. The coupling is eQVzz, for the excited level's tabulated quadrupole moment Q of +231 mb (Stone, IAEA, INDC(NDS)-0833, 2021). A site's number counts its element's sites in the structure's order.", "The hyperfine field rests on the calculated magnetic order, leaves out its orbital and dipolar parts, which can be as large, and isn't given as a value. In our tests on two oxides, with parallel spins, it was 0.9 and 2.9 times the measured one.", "The isomer shift is against Ru metal, from the density at the nucleus by a straight line that is fitted to the measured shifts of 11 sites. Four of those are complex ions, which we calculated in salts of our own choice. We haven't compared this nucleus's calculated couplings with measured ones.", "The gradients are those of the magnetic state, whose order, uneven filling of the orbitals or slight distortion can give a site a gradient or an asymmetry that the structure's symmetry forbids.", "The gradient at Ru depends on how its open d shell is filled, which spin–orbit coupling, left out here, can change. In our tests on four salts of Fe with nearly degenerate d orbitals, the splittings were mostly 1.6 to 3 times too large.", "The remaining notes are on the crystal's structure and ground state.", "Without a U, r²SCAN can turn an insulating oxide or halide with moments into a metal.", "r²SCAN can give a metal moments that are too large, or that the real one lacks, and can choose the wrong order."], "caution": "The crystal's structure or ground state is in some doubt; see the notes after the results.", "values": {"sites": {"Ru1": {"isomer_shift_mm_per_s": -0.35, "quadrupole_coupling_mm_per_s": -0.1, "Vzz_1e21_V_per_m2": -1.28, "asymmetry": 0, "Vzz_axis": "along c (towards a neighbouring O)", "contact_hyperfine_field_T": null}, "Ru2": {"isomer_shift_mm_per_s": -0.4, "quadrupole_coupling_mm_per_s": -0.18, "Vzz_1e21_V_per_m2": -2.3, "asymmetry": 0, "Vzz_axis": "along c (towards a neighbouring O)", "contact_hyperfine_field_T": null}}, "mean_isomer_shift_mm_per_s": -0.38}, "structure": {"cell": {"a": 4.015, "c": 29.402}, "sites": [["Ba", "4e", 0, 0, 0.2981], ["Ba", "4e", 0, 0, 0.4319], ["Ru", "2a", 0, 0, 0], ["Ru", "4e", 0, 0, 0.1378], ["O", "4c", 0, 0.5, 0], ["O", "4e", 0, 0, 0.0676], ["O", "4e", 0, 0, 0.2059], ["O", "8g", 0, 0.5, 0.1375]], "relaxed_in": "r²SCAN", "starting_structure": "a calculated one from the Alexandria database"}, "ground_state": {"method": "r²SCAN", "program": "dft", "energy_above_hull_meV_per_atom": 22, "magnetic_order": "ferromagnetic", "kind_of_order_is_decided_in_this_method": false}, "notes_on_the_results": {"notes": ["At Ru1, a coarser mesh of k-points changes the quadrupole coupling by 0.02 mm/s.", "At Ru1 the calculation gives a contact hyperfine field of −39.9 T, counted as positive along the crystal's net spin moment.", "At Ru2, a coarser mesh of k-points changes the quadrupole coupling by 0.02 mm/s.", "At Ru2 the calculation gives a contact hyperfine field of −35.1 T, counted as positive along the crystal's net spin moment.", "By Löwdin's projections, Ru1's d orbitals hold 6.23 electrons, and dxy + dx²−y² − (dxz + dyz)/2 − dz² is +0.02, with z along the axis of Vzz; Ru2's d orbitals hold 6.28 electrons, and dxy + dx²−y² − (dxz + dyz)/2 − dz² is −0.06, with z along the axis of Vzz. These counts move charge from anions to cations, so they compare only between sites with like neighbours, and to about 0.03 electron. A positive imbalance makes Vzz more positive, but uneven p orbitals, which aren't counted, often outweigh it.", "The remaining notes are on the crystal's structure and ground state.", "The crystal lies 22 meV per atom above another structure of this formula, one from the Materials Project in space group Cmce.", "The magnetic order is undecided, since the lowest states are too close to rank with confidence.", "The ground state leaves out spin–orbit coupling, which is strong on Ru, and can change or remove the moments, and with them the order and any gap."]}, "run_times": {"this_property": ["r²SCAN single point with electric field gradients, 2 runs (17 atoms, spin-polarised): 27 s (400 k-points) and 58 s (1,024 k-points) on 16 vCPUs (AMD EPYC).", "r²SCAN single point (17 atoms, 576 k-points, spin-polarised): 32 s on 16 vCPUs (AMD EPYC).", "Together these used 31 vCPU-minutes."]}}